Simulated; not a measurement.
{"formula": "Co(VO)2(PO4)2", "space_group": "P2_1/c", "property": "electric field gradients and quadrupole couplings", "method": {"name": "r²SCAN+U (U = 2.3 eV on Co and 1 eV on V)", "program": "dft", "known_error": "In our tests on 74 crystals, none a known magnet or with a U, 83 quadrupole couplings lay typically 10% from the measured ones, but small ones can be far off, and in four salts with nearly degenerate d orbitals Fe's Mössbauer splittings were mostly 1.6 to 3 times too large."}, "notes": ["The gradients are for atoms at rest. Vzz is the tensor's principal value of largest size. A coupling is the size of eQVzz/h, for the isotope's tabulated quadrupole moment Q (Stone, IAEA, INDC(NDS)-0833, 2021). A site's number counts its element's sites in the structure's order.", "The gradients are those of the magnetic state, whose order, uneven filling of the orbitals or slight distortion can give a site a gradient or an asymmetry that the structure's symmetry forbids. Where it makes a site's atoms differ, the largest is given. An NQR line leaves out the hyperfine field of that order, which would split it.", "The remaining notes are on the crystal's structure and ground state.", "In our tests on oxides, the gap in r²SCAN with a U missed measured ones by 0.5 eV on average, and was about as often too wide as too narrow.", "r²SCAN+U can choose the wrong magnetic order, or give one to a crystal that really has none."], "caution": "Some of these results are doubtful; see the notes after them.", "values": {"sites": {"Co": {"Vzz_1e21_V_per_m2": 8.86, "asymmetry": 0.88, "isotope": "59Co", "quadrupole_coupling_size_MHz": 89.9, "highest_NQR_line_MHz": 17.7}, "V": {"Vzz_1e21_V_per_m2": 7.17, "asymmetry": 0.16, "Vzz_axis": "at 12° to its shortest bond (to O)", "isotope": "51V", "quadrupole_coupling_size_MHz": 9.01, "highest_NQR_line_MHz": 1.93}, "P": {"Vzz_1e21_V_per_m2": -1.5, "asymmetry": 0.94}, "O1": {"Vzz_1e21_V_per_m2": 9.76, "asymmetry": 0.62, "isotope": "17O", "quadrupole_coupling_size_MHz": 6.04, "highest_NQR_line_MHz": 1.7}, "O2": {"Vzz_1e21_V_per_m2": 9.69, "asymmetry": 0.62, "isotope": "17O", "quadrupole_coupling_size_MHz": 6.0, "highest_NQR_line_MHz": 1.69}, "O3": {"Vzz_1e21_V_per_m2": -1.82, "asymmetry": 0.57, "isotope": "17O", "quadrupole_coupling_size_MHz": 1.13, "highest_NQR_line_MHz": 0.32}, "O4": {"Vzz_1e21_V_per_m2": 10.4, "asymmetry": 0.32, "isotope": "17O", "quadrupole_coupling_size_MHz": 6.41, "highest_NQR_line_MHz": 1.89}, "O5": {"Vzz_1e21_V_per_m2": 10.2, "asymmetry": 0.05, "isotope": "17O", "quadrupole_coupling_size_MHz": 6.33, "highest_NQR_line_MHz": 1.9}}}, "structure": {"cell": {"a": 7.289, "b": 7.304, "c": 7.356, "beta": 119.97}, "sites": [["Co", "2a", 0, 0, 0], ["V", "4e", 0.2623, 0.2228, 0.4611], ["P", "4e", 0.252, 0.6234, 0.249], ["O", "4e", 0.0538, 0.7489, 0.1452], ["O", "4e", 0.2274, 0.0027, 0.9058], ["O", "4e", 0.2358, 0.1609, 0.2328], ["O", "4e", 0.2658, 0.5083, 0.0849], ["O", "4e", 0.4406, 0.7512, 0.3601]], "relaxed_in": "r²SCAN+U (U = 2.3 eV on Co and 1 eV on V)", "starting_structure": "a calculated one from the Materials Project"}, "ground_state": {"method": "r²SCAN+U", "program": "dft", "energy_above_hull_meV_per_atom": 0, "magnetic_order": "antiferromagnetic"}, "notes_on_the_results": {"notes": ["By Löwdin's projections, V's d orbitals hold 3.14 electrons, and dxy + dx²−y² − (dxz + dyz)/2 − dz² is +0.40, with z along the axis of Vzz. These counts move charge from anions to cations, so they compare only between sites with like neighbours, and to about 0.03 electron. A positive imbalance makes Vzz more positive, but uneven p orbitals, which aren't counted, often outweigh it.", "Where the asymmetry is near 1, Vzz's sign and axis say little.", "The remaining notes are on the crystal's structure and ground state.", "The electrons with a U may settle in several states, and this is the lowest that a search found in this cell."]}, "run_times": {"this_property": ["r²SCAN+U single point with electric field gradients (60 atoms, 72 k-points, spin-polarised): 3.2 min on 16 vCPUs (AMD EPYC).", "r²SCAN+U single point (60 atoms, 72 k-points, spin-polarised): 4.0 min on 16 vCPUs (AMD EPYC).", "Together these used 1.9 vCPU-hours."]}}